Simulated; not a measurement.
{"material": "amorphous SiO₂/largely crystalline HfO₂ with an oxide layer of 75% Lu and 25% Al", "family": "dipole layers between amorphous silica and largely crystalline hafnia", "design": {"dopant": "Al", "codopant": "Lu", "share": 75}, "added_cations_1e14_per_cm2": {"Al": 1.81, "Lu": 5.44}, "method": "Learned potentials made this structure. NEP89 quenched the two films, and PET-MAD relaxed them, and then, with every mass set to 25 u, melted the middle of the stack at 5000 K, held it at 3200 K for 4.5 ps, cooled it to 1400 K in 9 ps and then to 100 K, and relaxed it. r²SCAN at 500 eV (PAW, Γ point, dipole correction) then relaxed it for up to 12 steps, towards 0.12 eV/Å. Atoms tagged 0 stayed where the potentials put them, and those tagged 2 moved as one body. The undoped stacks' and crystalline oxides' values were calculated beforehand in the DFT code, with the same PAW files. A threshold shift is the vacuum step of a blank, which is the same stack with a layer of HfO₂, less this stack's.", "check_against_measurements": "This method missed its check: for six elements, differences between mean shifts were 0.32 V off, where 0.25 was allowed and predicting no change gives 0.44. That supports a large change's direction, and not its size. The other quantities are unchecked. Measured with Al alone, in other stacks: +40 mV for each 10¹⁴/cm² (Suarez-Segovia et al., IEEE Electron Device Letters), and +0.12 V for 0.56 nm of its oxide (Zheng et al., IEEE Transactions on Electron Devices, 2022). No measured shift was compared for Lu.", "limits": "There is no silicon channel, gate metal or fixed charge, and the layer was put at the interface by hand. The potentials have no explicit long-range electrostatics. PET-MAD's energies favour large dipoles more than r²SCAN's do, so it probably exaggerates differences between layers. The slab's free faces can set its gap. The melt's height is fixed by an assumed volume for each oxide, which the added thickness mostly repeats.", "note": "This is one small glass. Its step scatters from glass to glass by 0.6 to 1.2 V, depending on the layer, so only the mean of many is a prediction. A state's shares are as the DFT code divides it among the atoms, and another division would give other shares.", "zero_of_the_shifts": "The blank only adds HfO₂ to HfO₂, which should shift nothing, yet its vacuum step lies 0.26 ± 0.05 V from that of the stack with no layer, for an unknown cause. So the zero of these shifts is unsure by about that much, and those from the blank were mostly more negative than the measured ones. This layer's mean shift is negative from the blank and positive from the stack with no layer, so the calculation doesn't show which way it moves a threshold.", "threshold_shift_of_all_cells_V": {"mean": -0.116, "standard_error": 0.075, "cells": 128, "mean_from_the_stack_with_no_layer": 0.149}, "r2SCAN": {"vacuum_step_hafnia_less_silica_eV": -2.157, "slab_gap_eV": 4.052, "highest_filled_state_shares": {"Si": 0.03, "O": 0.91, "Hf": 0.01, "Lu": 0.06, "Al": 0.0}, "lowest_empty_state_shares": {"Si": 0.0, "O": 0.4, "Hf": 0.6, "Lu": 0.0, "Al": 0.0}, "threshold_shift_V": 0.305, "largest_force_left_eV_per_angstrom": 0.086, "dopants": {"Al": {"effective_coordination_number": 4.3, "oxygen_bond_angstrom": 1.8, "share_of_its_oxygens_on_Si": 0.12, "share_of_its_oxygens_on_Hf": 0.62}, "Lu": {"effective_coordination_number": 4.71, "oxygen_bond_angstrom": 2.175, "share_of_its_oxygens_on_Si": 0.28, "share_of_its_oxygens_on_Hf": 0.64}}, "Si_O_Si_bridges": 45, "oxygens_on_one_Si": 6, "O_O_bonds": 0}, "structure_from_the_learned_potentials": {"cell_angstrom": [10.5, 10.5, 29.0], "elements": "Si Si Si O O O O O Si O O O O O O O O O Si O Si O O O Si O O O O O Si O Si O O Si Si O Si Si Si O O O Si O O O Si O O Si O Si Si O O O O O O O O Si O O O Si Si O Si Si Hf O O Hf Hf O Hf O O O O O O Hf O Hf O Hf Hf O O Hf Hf O O O O Hf O O Hf O O O O Hf Hf Hf O Hf O O O O O Hf O O O O O Hf O Hf Hf O Hf O O O Hf O Hf O O O O O Hf O O O O O O Lu O O O O O O Lu O O Lu Lu Al Al O Lu Lu", "tags": "10100011001001011011010010101011010110001111011001101101000110010101100012212221222112122222121212221112112111221111212111212122111122222121112111111111111111111111", "positions_angstrom": [[3.825, 8.549, 12.802], [5.356, 6.507, 5.945], [5.532, 1.617, 9.289], [4.18, 5.397, 5.784], [1.628, 4.806, 5.713], [1.114, 8.47, 7.879], [5.015, 2.495, 10.554], [6.138, 6.311, 12.452], [8.049, 5.33, 6.157], [6.78, 2.412, 8.61], [1.274, 2.169, 10.566], [6.089, 2.103, 6.093], [2.906, 4.525, 8.009], [1.89, 4.27, 12.294], [0.042, 10.028, 6.081], [7.818, 3.449, 11.806], [3.698, 6.97, 12.308], [6.75, 5.894, 5.352], [3.04, 5.582, 9.251], [4.956, 9.34, 11.932], [1.043, 8.726, 6.287], [5.63, 8.092, 9.79], [2.514, 9.02, 5.728], [9.442, 9.755, 8.413], [10.478, 1.693, 9.694], [4.476, 9.098, 7.632], [2.262, 9.08, 12.594], [7.927, 3.803, 6.666], [10.027, 9.15, 12.445], [8.487, 1.21, 6.862], [8.853, 4.028, 10.742], [9.455, 2.917, 9.696], [0.017, 8.71, 9.037], [10.049, 4.761, 11.583], [3.513, 2.834, 6.072], [1.653, 2.619, 12.1], [8.922, 10.224, 11.818], [0.571, 7.324, 5.627], [4.574, 1.642, 6.445], [4.758, 7.742, 8.465], [4.596, 2.778, 12.086], [9.727, 0.531, 10.604], [5.949, 0.19, 9.881], [5.495, 2.179, 13.322], [0.358, 5.767, 6.066], [0.473, 4.889, 15.018], [0.971, 8.921, 10.334], [5.62, 6.753, 7.528], [9.351, 6.058, 8.592], [1.665, 5.635, 10.118], [8.509, 5.161, 9.643], [4.083, 9.208, 6.051], [4.341, 5.417, 10.237], [0.998, 5.424, 11.586], [9.804, 0.37, 7.285], [9.69, 7.389, 9.42], [4.896, 7.964, 5.326], [0.142, 5.61, 7.687], [4.504, 1.344, 8.049], [7.639, 9.337, 11.241], [4.589, 4.354, 12.48], [0.369, 1.413, 7.989], [4.37, 0.25, 5.627], [4.773, 5.828, 11.772], [9.456, 5.36, 5.331], [0.902, 6.894, 12.362], [3.315, 7.041, 8.632], [0.91, 8.516, 11.897], [6.084, 9.342, 10.751], [8.207, 6.273, 7.478], [3.06, 4.377, 6.385], [7.349, 2.369, 7.074], [9.247, 4.757, 16.142], [9.894, 5.131, 23.618], [6.398, 7.938, 23.673], [8.041, 9.983, 19.512], [1.148, 9.089, 23.242], [9.896, 10.381, 23.619], [8.145, 3.839, 23.247], [2.286, 3.721, 17.069], [1.146, 7.619, 21.851], [1.145, 5.095, 21.66], [2.895, 5.132, 23.613], [2.935, 6.203, 16.183], [7.915, 4.433, 14.782], [2.896, 1.256, 22.143], [9.898, 6.832, 16.242], [8.148, 9.088, 23.246], [6.393, 2.689, 23.674], [6.395, 1.252, 22.148], [1.146, 3.839, 23.241], [8.144, 2.368, 21.86], [6.458, 3.586, 19.751], [2.897, 6.505, 22.143], [8.136, 4.704, 19.542], [4.654, 10.345, 21.661], [6.38, 6.839, 16.087], [2.897, 7.942, 23.669], [4.652, 5.096, 21.662], [4.646, 3.839, 23.244], [3.367, 1.561, 15.602], [2.939, 1.0, 20.019], [1.178, 10.28, 19.592], [8.147, 7.618, 21.857], [3.166, 2.079, 12.347], [6.404, 1.953, 15.751], [8.145, 5.092, 21.663], [2.963, 7.36, 18.012], [9.724, 7.332, 18.209], [3.032, 2.182, 18.214], [4.649, 7.62, 21.855], [9.894, 1.253, 22.146], [2.753, 8.987, 19.388], [1.19, 1.146, 18.02], [9.899, 0.985, 20.025], [8.052, 8.506, 18.005], [8.145, 10.343, 21.664], [6.38, 7.317, 17.976], [6.396, 5.129, 23.62], [6.38, 0.835, 19.918], [2.853, 3.668, 19.678], [2.962, 6.252, 20.009], [1.144, 10.344, 21.659], [9.769, 2.084, 18.168], [9.899, 7.941, 23.669], [4.669, 9.982, 19.526], [4.65, 9.089, 23.244], [1.144, 2.368, 21.852], [1.266, 4.98, 19.619], [4.678, 3.414, 17.876], [8.253, 0.775, 17.996], [8.21, 3.452, 17.812], [6.398, 6.503, 22.147], [4.647, 2.37, 21.854], [9.895, 6.504, 22.145], [6.397, 10.379, 23.622], [2.898, 10.382, 23.612], [2.064, 8.62, 16.621], [2.894, 2.691, 23.667], [6.438, 6.131, 19.861], [4.769, 4.687, 19.621], [4.486, 0.701, 17.91], [9.896, 2.691, 23.671], [4.569, 5.903, 17.996], [10.106, 2.799, 16.284], [6.3, 8.832, 19.681], [4.114, 8.769, 14.361], [3.72, 9.854, 16.076], [8.416, 0.67, 12.981], [4.644, 4.167, 15.262], [0.735, 2.158, 13.311], [10.145, 9.012, 19.304], [4.686, 8.576, 17.696], [9.806, 6.21, 20.013], [6.464, 2.101, 17.909], [1.121, 6.401, 18.2], [10.168, 3.714, 19.365], [1.375, 2.95, 15.17], [7.649, 2.417, 13.653], [3.792, 4.719, 16.711], [4.874, 2.389, 15.054], [8.236, 5.905, 17.916], [6.134, 5.607, 14.471], [1.246, 6.877, 15.202]]}, "structure_after_r2SCAN": {"cell_angstrom": [10.5, 10.5, 29.0], "elements": "Si Si Si O O O O O Si O O O O O O O O O Si O Si O O O Si O O O O O Si O Si O O Si Si O Si Si Si O O O Si O O O Si O O Si O Si Si O O O O O O O O Si O O O Si Si O Si Si Hf O O Hf Hf O Hf O O O O O O Hf O Hf O Hf Hf O O Hf Hf O O O O Hf O O Hf O O O O Hf Hf Hf O Hf O O O O O Hf O O O O O Hf O Hf Hf O Hf O O O Hf O Hf O O O O O Hf O O O O O O Lu O O O O O O Lu O O Lu Lu Al Al O Lu Lu", "tags": "10100011001001011011010010101011010110001111011001101101000110010101100012212221222112122222121212221112112111221111212111212122111122222121112111111111111111111111", "positions_angstrom": [[3.987, 8.475, 12.655], [5.356, 6.507, 5.945], [5.558, 1.575, 9.257], [4.18, 5.397, 5.784], [1.628, 4.806, 5.713], [1.114, 8.47, 7.879], [4.98, 2.429, 10.498], [6.343, 6.285, 12.122], [8.049, 5.33, 6.157], [6.78, 2.412, 8.61], [1.509, 2.04, 10.44], [6.089, 2.103, 6.093], [2.906, 4.525, 8.009], [2.009, 4.202, 12.091], [0.042, 10.028, 6.081], [7.868, 3.446, 11.773], [3.856, 6.916, 12.146], [6.75, 5.894, 5.352], [3.046, 5.577, 9.22], [5.112, 9.34, 11.876], [1.043, 8.726, 6.287], [5.674, 8.068, 9.758], [2.514, 9.02, 5.728], [9.442, 9.755, 8.413], [10.611, 1.652, 9.675], [4.476, 9.098, 7.632], [2.425, 9.03, 12.5], [7.927, 3.803, 6.666], [10.154, 9.043, 12.392], [8.487, 1.21, 6.862], [8.941, 4.032, 10.758], [9.64, 2.905, 9.814], [0.017, 8.71, 9.037], [10.079, 4.842, 11.625], [3.513, 2.834, 6.072], [1.797, 2.556, 11.957], [9.067, 10.109, 11.734], [0.571, 7.324, 5.627], [4.574, 1.642, 6.445], [4.758, 7.742, 8.465], [4.747, 2.746, 12.046], [9.893, 0.461, 10.573], [6.059, 0.167, 9.821], [5.732, 2.075, 13.153], [0.358, 5.767, 6.066], [0.99, 4.75, 14.733], [1.058, 8.842, 10.289], [5.62, 6.753, 7.528], [9.351, 6.058, 8.592], [1.662, 5.667, 10.061], [8.563, 5.107, 9.623], [4.083, 9.208, 6.051], [4.383, 5.329, 10.124], [1.069, 5.396, 11.538], [9.804, 0.37, 7.285], [9.678, 7.394, 9.422], [4.896, 7.964, 5.326], [0.142, 5.61, 7.687], [4.504, 1.344, 8.049], [7.783, 9.266, 11.11], [4.794, 4.336, 12.385], [0.369, 1.413, 7.989], [4.37, 0.25, 5.627], [4.926, 5.779, 11.594], [9.456, 5.36, 5.331], [1.098, 6.845, 12.367], [3.315, 7.041, 8.632], [1.049, 8.457, 11.847], [6.216, 9.31, 10.669], [8.207, 6.273, 7.478], [3.06, 4.377, 6.385], [7.349, 2.369, 7.074], [9.735, 4.591, 15.812], [10.414, 4.813, 23.2], [6.917, 7.62, 23.255], [8.572, 9.707, 19.096], [1.667, 8.771, 22.824], [10.416, 10.062, 23.201], [8.664, 3.52, 22.829], [2.694, 3.642, 16.901], [1.666, 7.301, 21.434], [1.664, 4.776, 21.242], [3.414, 4.813, 23.196], [3.425, 6.068, 15.853], [8.35, 4.313, 14.518], [3.416, 0.937, 21.726], [10.366, 6.674, 15.87], [8.668, 8.77, 22.829], [6.912, 2.37, 23.256], [6.915, 0.934, 21.731], [1.665, 3.521, 22.824], [8.663, 2.049, 21.442], [6.962, 3.313, 19.379], [3.416, 6.187, 21.726], [8.646, 4.45, 19.141], [5.174, 10.026, 21.243], [6.82, 6.67, 15.696], [3.416, 7.623, 23.251], [5.171, 4.777, 21.244], [5.166, 3.52, 22.826], [3.74, 1.471, 15.485], [3.429, 0.725, 19.608], [1.685, 10.002, 19.165], [8.666, 7.3, 21.44], [3.299, 2.121, 12.465], [6.805, 1.771, 15.478], [8.665, 4.773, 21.246], [3.427, 7.111, 17.716], [10.231, 7.091, 17.837], [3.519, 1.948, 17.857], [5.168, 7.301, 21.438], [10.413, 0.934, 21.728], [3.273, 8.712, 19.1], [1.697, 0.897, 17.605], [10.418, 0.708, 19.607], [8.553, 8.25, 17.615], [8.665, 10.024, 21.246], [6.864, 7.085, 17.582], [6.915, 4.811, 23.203], [6.898, 0.556, 19.537], [3.405, 3.367, 19.382], [3.465, 5.956, 19.595], [1.664, 10.026, 21.242], [10.264, 1.829, 17.762], [10.419, 7.622, 23.252], [5.18, 9.701, 19.145], [5.169, 8.771, 22.826], [1.663, 2.05, 21.434], [1.799, 4.639, 19.163], [5.155, 3.176, 17.488], [8.752, 0.517, 17.592], [8.694, 3.195, 17.449], [6.917, 6.184, 21.73], [5.166, 2.051, 21.436], [10.415, 6.185, 21.727], [6.916, 10.061, 23.204], [3.417, 10.063, 23.194], [2.39, 8.45, 16.472], [3.414, 2.373, 23.25], [6.96, 5.855, 19.461], [5.285, 4.414, 19.228], [5.004, 0.476, 17.566], [10.416, 2.372, 23.253], [5.075, 5.681, 17.639], [10.585, 2.629, 15.929], [6.81, 8.562, 19.278], [4.278, 8.576, 14.216], [4.013, 9.694, 15.9], [8.562, 0.509, 12.918], [5.075, 4.013, 14.988], [0.818, 2.1, 13.121], [10.63, 8.747, 18.952], [5.132, 8.35, 17.34], [10.288, 5.921, 19.606], [6.953, 1.84, 17.634], [1.598, 6.134, 17.831], [10.67, 3.43, 18.976], [1.857, 2.818, 14.863], [7.927, 2.286, 13.57], [4.228, 4.576, 16.407], [5.25, 2.247, 14.894], [8.738, 5.659, 17.504], [6.551, 5.447, 14.081], [1.728, 6.754, 14.862]]}, "run_times": ["melt and quench of 2 cells with the learned potential PET-MAD, 64 runs (164 atoms): 2,341 to 5,345 s each on 4 vCPUs (AMD EPYC, Intel Xeon).", "r²SCAN relaxation, 128 runs (164 atoms): 129 to 1,800 s each on 16 vCPUs (AMD EPYC, Intel Xeon).", "HSE06 single point, 4 runs (164 atoms): 453 to 1,175 s each on 16 vCPUs (AMD EPYC, Intel Xeon)."]}